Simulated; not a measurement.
{"formula": "BaSr2LaRh", "space_group": "P4/mmm", "property": "magnetic ground state among collinear orders", "method": {"name": "r²SCAN", "program": "dft", "known_error": "On metals with no moment on V to Ni or in an f shell in our tests, it told rightly whether a magnet has a net moment or is an antiferromagnet in 4 of 7, gave moments to 7 of 18 that have no magnetic order, and made weak magnets' moments several times too large. Its competing phases and elements may have used any of our builds. Put on one zero, their energies agreed within 0.13 meV per atom in nine of ten, but about one magnetic run in fifty ended in another state."}, "notes": ["The moments are spins alone, and a site's is that within a sphere whose radius is about 0.4 of its atom's shortest bond."], "caution": "Some of these results are doubtful; see the notes after them.", "structure": {"cell": {"a": 6.257, "c": 5.452}, "sites": [["Ba", "1a", 0, 0, 0], ["Sr", "2e", 0, 0.5, 0.5], ["La", "1c", 0.5, 0.5, 0], ["Rh", "1d", 0.5, 0.5, 0.5]], "relaxed_in": "r²SCAN", "starting_structure": "a calculated one from the Alexandria database"}, "values": {"magnetic_order": "ferromagnetic", "kind_of_order_is_decided_in_this_method": true, "net_moment_μB_per_formula_unit": 0.18, "magnetisation_T": 0.01, "site_moments_μB": {"Ba": 0.09, "La": -0.03, "Rh": 0.08}, "spin_polarisation_at_fermi_level_percent": -16, "list_of_orders": [{"order": "parallel spins", "energy_meV_per_magnetic_atom": 0}, {"order": "no moments", "energy_meV_per_magnetic_atom": 9.4}]}, "ground_state": {"method": "r²SCAN", "program": "dft", "energy_above_hull_meV_per_atom": 109}, "notes_on_the_results": {"notes": ["By their coarse meshes of k-points, the list's energies can be several meV off.", "The polarisation is averaged over about 0.1 eV, and is negative since it favours the minority spin.", "DFT often gives a metal weak moments that the real one lacks, so this one's may not be real.", "This is the lowest state found from six collinear starts. The list's distances and energies, per Rh, are from rougher runs with fewer k-points, on the structure relaxed from parallel spins. With the two compared states relaxed and with the full k-points, the best other state lies 8.9 meV per Rh higher."]}}